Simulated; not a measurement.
{"formula": "Bi2WO6", "space_group": "Aea2", "property": "effective masses", "method": {"name": "r²SCAN without spin–orbit coupling or phonons, as the bare bands' conductivity masses, averaged over each edge's carriers at 300 K", "program": "The DFT code and BoltzTraP2 26.3.1"}, "notes": ["A carrier's mass is the harmonic mean over directions.", "The distance to the next band is the least at one k-point, among the states within 0.1 eV of the edge.", "Coordinates of k are in the reciprocal axes of the conventional cell."], "caution": "Some of these results are doubtful; see the notes after them.", "structure": {"cell": {"a": 5.496, "b": 16.562, "c": 5.518}, "sites": [["Bi", "8b", 0.0246, 0.1733, 0], ["W", "4a", 0, 0, 0.463], ["O", "8b", 0.0774, 0.1071, 0.3889], ["O", "8b", 0.2341, 0.2494, 0.7131], ["O", "8b", 0.2434, 0.4795, 0.1703]], "relaxed_in": "r²SCAN", "starting_structure": "a calculated one from the Materials Project"}, "values": {"electron_mass_mₑ": 1.7, "electron_masses_by_direction_mₑ": {"along c": 0.76, "along a": 2.3, "along b": 24}, "electron_density_of_states_mass_mₑ": 3.2, "effective_density_of_conduction_states_at_300_K_per_cm3": 1.5e+20, "conduction_bottom_at": "zone-boundary point k = (0, 1, 0)", "distance_to_the_next_conduction_band_eV": 0.86, "hole_mass_mₑ": 3.7, "hole_masses_by_direction_mₑ": {"along b": 2.1, "along c": 5.6, "along a": 6.1}, "hole_density_of_states_mass_mₑ": 4.5, "effective_density_of_valence_states_at_300_K_per_cm3": 2.4e+20, "valence_top_at": "zone-boundary point k = (0, 1, 0)", "distance_to_the_next_valence_band_eV": 0.25}, "ground_state": {"method": "r²SCAN", "program": "dft", "energy_above_hull_meV_per_atom": 0, "magnetic_order": "none"}, "notes_on_the_results": {"notes": ["The remaining notes are on the crystal's structure and ground state.", "Without spin–orbit coupling, a wide gap in r²SCAN of an oxide of Bi is typically within about 10% of the measured edge of absorption."], "on_the_method": {"known_error": "We have no test on bands as narrow as its holes', whose masses depend strongly on the functional, and whose real carriers often hop as small polarons, while in our tests the electrons' masses of 12 semiconductors were 8% off HSE06's."}}, "run_times": {"this_property": ["r²SCAN single point with band energies, 5 runs (18 atoms, 36 k-points): from 16 s (bands at 50 k-points) to 70 s (bands at 248 k-points) on 16 vCPUs, summing to 3.9 min.", "r²SCAN single point with band energies (18 atoms, 36 k-points, bands at 1 k-point): 20 s on 4 vCPUs (AMD EPYC).", "BoltzTraP2, band interpolation and Boltzmann transport (18 atoms, 5 bands, 535 irreducible k-points): 5 s on 4 vCPUs (AMD EPYC).", "Together these used 64 vCPU-minutes."]}}